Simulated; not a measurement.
{"formula": "NaVSe2", "space_group": "R-3m", "property": "electric field gradients and quadrupole couplings", "method": {"name": "r²SCAN", "program": "dft", "known_error": "In our tests on 74 crystals, none a known magnet or with a U, 83 quadrupole couplings lay typically 10% from the measured ones, but small ones can be far off, and in four salts with nearly degenerate d orbitals Fe's Mössbauer splittings were mostly 1.6 to 3 times too large."}, "notes": ["The gradients are for atoms at rest. Vzz is the tensor's principal value of largest size. A coupling is the size of eQVzz/h, for the isotope's tabulated quadrupole moment Q (Stone, IAEA, INDC(NDS)-0833, 2021).", "The gradients are those of the magnetic state, whose order, uneven filling of the orbitals or slight distortion can give a site a gradient or an asymmetry that the structure's symmetry forbids. Where it makes a site's atoms differ, the largest is given. An NQR line leaves out the hyperfine field of that order, which would split it.", "The remaining notes are on the crystal's structure and ground state.", "Without a U, r²SCAN can turn an insulating sulfide or selenide with moments into a metal, as r²SCAN did GaV₄S₈ in our tests, though most such metals had no gap in HSE06 either.", "r²SCAN can give a metal moments that are too large, or that the real one lacks, and can choose the wrong order."], "caution": "Some of these results are doubtful; see the notes after them.", "structure": {"cell": {"a": 3.754, "c": 20.597}, "sites": [["Na", "3a", 0, 0, 0], ["V", "3b", 0, 0, 0.5], ["Se", "6c", 0, 0, 0.2361]], "relaxed_in": "r²SCAN", "starting_structure": "a calculated one from the Materials Project"}, "values": {"sites": {"Na": {"Vzz_1e21_V_per_m2": -0.31, "asymmetry": 0.48, "Vzz_axis": "along c", "isotope": "23Na", "quadrupole_coupling_size_MHz": 0.773, "highest_NQR_line_MHz": 0.401}, "V": {"Vzz_1e21_V_per_m2": -6.16, "asymmetry": 0.28, "isotope": "51V", "quadrupole_coupling_size_MHz": 7.75, "highest_NQR_line_MHz": 1.65}, "Se": {"Vzz_1e21_V_per_m2": -4.54, "asymmetry": 0.26}}}, "ground_state": {"method": "r²SCAN", "program": "dft", "energy_above_hull_meV_per_atom": 0, "magnetic_order": "ferromagnetic", "kind_of_order_is_decided_in_this_method": false}, "notes_on_the_results": {"notes": ["At V and Se, a coarser mesh of k-points may change the gradient by up to a quarter, or by 0.04 × 10²¹ V/m² where it is small.", "The remaining notes are on the crystal's structure and ground state.", "The magnetic order is undecided, since an order that lay near or below parallel spins in rougher runs has no final run on this structure.", "A distortion to a lower symmetry strains the crystal by up to 1.4%, which is averaged out in the structure that is given."]}, "run_times": {"this_property": ["r²SCAN single point with electric field gradients, 2 runs (8 atoms, spin-polarised): 47 s (1,250 k-points) and 2.3 min (2,700 k-points) on 16 vCPUs (AMD EPYC)."]}}